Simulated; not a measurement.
{"formula": "Ca2MgSi2O7", "space_group": "P-42_1m", "property": "relaxed structure and ground state", "method": {"name": "revPBE", "program": "dft", "in_general": "The crystal is relaxed with density functional theory in a plane-wave PAW code, using revPBE, a GGA functional, with spin. DFT starts from a learned potential's guess (PET-MAD or PET-OMat) where that lies near the starting structure, and from the starting structure too where the guess goes far. A few collinear magnetic orders are tried wherever a moment survives, and the relaxation keeps the starting symmetry unless such an order lowers it. All this is at 0 K, for perfectly ordered crystals, without zero-point energy, spin–orbit coupling, a Hubbard U or long-range dispersion forces."}, "values": {"volume_Å3_per_atom": 13.53, "density_g_per_cm3": 2.79, "formation_energy_eV_per_atom": -2.816, "band_gap_eV": 4.55, "least_direct_gap_eV": 4.98, "magnetic_order": "none"}, "structure": {"cell": {"a": 7.969, "c": 5.113}, "sites": [["Ca", "4e", 0.1727, 0.6727, 0.5009], ["Mg", "2a", 0, 0, 0], ["Si", "4e", 0.3592, 0.8592, 0.0703], ["O", "2c", 0, 0.5, 0.8147], ["O", "4e", 0.3556, 0.8556, 0.7538], ["O", "8f", 0.082, 0.1855, 0.7815]], "relaxed_in": "revPBE", "starting_structure": "a calculated one from the Materials Project", "before_relaxation": {"space_group": "P-42_1m", "cell": {"a": 7.908, "c": 5.053}, "sites": [["Ca", "4e", 0.1699, 0.6699, 0.4973], ["Mg", "2a", 0, 0, 0], ["Si", "4e", 0.3591, 0.8591, 0.0693], ["O", "2c", 0, 0.5, 0.8135], ["O", "4e", 0.3573, 0.8573, 0.7495], ["O", "8f", 0.082, 0.1848, 0.7809]]}}, "notes_on_the_results": {"notes": ["Relaxed Ca₂MgSi₂O₇: space group P-42_1m, 24 atoms in the primitive cell, 13.53 Å³ per atom, 2.79 g/cm³", "Neighbours: Ca has 8 O at 2.43 to 2.85 Å. Mg has 4 O at 1.96 Å [MgO₄ tetrahedron]. Si has 4 O (1 at 1.62, 2 at 1.65 and 1 at 1.69 Å) [SiO₄ tetrahedron, angles 102 to 117°]. O1 has 2 Si at 1.69 Å (139° apart) and 2 Ca at 2.52 Å. O2 has 1 Si at 1.62 Å and 3 Ca (1 at 2.43 and 2 at 2.85 Å). O3 has 1 Si at 1.65 Å, 1 Mg at 1.96 Å and 2 Ca at 2.43 and 2.73 Å. The shortest Ca–Si distance is 3.04 Å, Mg–Si 3.10 Å, Si–Si 3.17 Å, Ca–Ca 3.89 Å and Ca–Mg 3.90 Å.", "Formation energy: −2.816 eV per atom, from fcc Ca (space group Fm-3m), hcp Mg (space group P6_3/mmc), Si (space group Fd-3m) and O₂ molecules.", "Magnetism: no moments survive from a start with parallel spins.", "Band gap (revPBE): 4.55 eV, indirect, from Z to Γ. The least direct gap is 4.98 eV, at Γ."]}, "run_times": {"this_calculation": ["The learned potential PET-MAD, first guess at the structure, which DFT may not use (24 atoms): 12 s on 4 vCPUs (Intel Xeon).", "revPBE single point, 2 runs (24 atoms): 27 s (128 k-points) and 41 s (45 k-points, spin-polarised) on 4 vCPUs (Intel Xeon).", "revPBE relaxation (24 atoms, 45 k-points, 9 steps): 69 s on 4 vCPUs (AMD EPYC).", "revPBE single point with band energies, 2 runs (24 atoms, 24 k-points): 18 s (bands at 13 k-points) and 42 s (bands at 38 k-points) on 4 vCPUs (Intel Xeon).", "Together these used 14 vCPU-minutes."]}}